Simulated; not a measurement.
{"formula": "TbIr3B2", "space_group": "P6/mmm", "property": "electric field gradients and quadrupole couplings", "method": {"name": "r²SCAN", "program": "our DFT code", "known_error": "These runs use's own PAW data, which differ from the ground state's."}, "notes": ["The gradients are for atoms at rest. Vzz is the tensor's principal value of largest size. A coupling is the size of eQVzz/h, for the isotope's tabulated quadrupole moment Q (Stone, IAEA, INDC(NDS)-0833, 2021).", "Spin–orbit coupling is left out, which can move the gradients at and beside Ir. In our tests it moved some heavy elements' by next to nothing, and Bi's in Bi₂Se₃ by over half.", "In our tests on five metals of lanthanides with 4f in the core, each relaxed in both codes, our DFT code's and VASP's gradients at atoms other than the lanthanide and Pt differed by up to a quarter, and small ones and their asymmetries by more.", "Any hyperfine field from the 4f moments of Tb is left out.", "The remaining notes are on the crystal's structure and ground state.", "Tb is calculated as trivalent, with its 4f electrons held in the core, so their moment and levels are left out. Its PAW file is pslibrary's, regenerated with an added f projector that was set by agreement with VASP.", "The ground state's values with spin–orbit coupling are our DFT code's without it, plus the changes that VASP finds in r²SCAN, since our DFT code can't add it with our PAW files that hold 4f electrons in the core."], "caution": "Some of these results are doubtful; see the notes after them.", "structure": {"cell": {"a": 5.448, "c": 3.121}, "sites": [["Tb", "1a", 0, 0, 0], ["Ir", "3g", 0.5, 0, 0.5], ["B", "2c", "1/3", "2/3", 0]], "relaxed_in": "r²SCAN", "starting_structure": "a calculated one from the Materials Project"}, "values": {"sites": {"Tb": {"Vzz_1e21_V_per_m2": null}, "Ir": {"Vzz_1e21_V_per_m2": 16.0, "asymmetry": 0.46, "Vzz_axis": "along c", "isotope": "191Ir", "quadrupole_coupling_size_MHz": 316, "highest_NQR_line_MHz": 163}, "B": {"Vzz_1e21_V_per_m2": -0.3, "asymmetry": 0.0, "isotope": "11B", "quadrupole_coupling_size_MHz": 0.293, "highest_NQR_line_MHz": 0.147}}}, "ground_state": {"method": "r²SCAN", "program": "our DFT code", "energy_above_hull_meV_per_atom": 8, "magnetic_order_without_4f_moments": "none"}, "notes_on_the_results": {"notes": ["In 10²¹ V/m², Vzz comes out as +19.4 (asymmetry 0.00) at Tb. That isn't given as a value, since the 4f electrons are frozen as a round shell, which leaves out their own gradient.", "By Löwdin's projections in our DFT code, Ir's d orbitals hold 7.86 electrons, and dxy + dx²−y² − (dxz + dyz)/2 − dz² is +0.07, with z along the axis of Vzz. These counts move charge from anions to cations, so they compare only between sites with like neighbours, and to about 0.03 electron. A positive imbalance makes Vzz more positive, but uneven p orbitals, which aren't counted, often outweigh it.", "The gradient at Ir is less sure than the known error says.", "At B, a coarser mesh of k-points may change the gradient by up to a quarter, or by 0.04 × 10²¹ V/m² where it is small."]}, "run_times": {"this_property": ["Our DFT code, r²SCAN single point with electric field gradients (6 atoms, 5,850 k-points): 40 s on 4 vCPUs (Intel Xeon).", "Our DFT code, r²SCAN single point with electric field gradients on a coarser k-mesh as a check (6 atoms, 2,880 k-points): 15 s on 4 vCPUs (Intel Xeon).", "Our DFT code, r²SCAN single point (6 atoms, 1,296 k-points): 7 s on 4 vCPUs (AMD EPYC).", "Together these used 4.1 vCPU-minutes."]}}